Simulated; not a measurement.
{"material": "amorphous SiO₂/largely crystalline HfO₂ with an oxide layer of 75% Rb and 25% Ge", "family": "dipole layers between amorphous silica and largely crystalline hafnia", "design": {"dopant": "Rb", "codopant": "Ge", "share": 25}, "added_cations_1e14_per_cm2": {"Ge": 1.81, "Rb": 5.44}, "method": "Learned potentials made this structure. NEP89 quenched the two films, and PET-MAD relaxed them, and then, with every mass set to 25 u, melted the middle of the stack at 5000 K, held it at 3200 K for 4.5 ps, cooled it to 1400 K in 9 ps and then to 100 K, and relaxed it. r²SCAN at 500 eV (PAW, Γ point, dipole correction) then relaxed it for up to 12 steps, towards 0.12 eV/Å. Atoms tagged 0 stayed where the potentials put them, and those tagged 2 moved as one body. The undoped stacks' and crystalline oxides' values were calculated beforehand in the DFT code, with the same PAW files. A threshold shift is the vacuum step of a blank, which is the same stack with a layer of HfO₂, less this stack's.", "check_against_measurements": "This method missed its check: for six elements, differences between mean shifts were 0.32 V off, where 0.25 was allowed and predicting no change gives 0.44. That supports a large change's direction, and not its size. The other quantities are unchecked. No measured shift was compared for Ge. No measured shift was compared for Rb.", "limits": "There is no silicon channel, gate metal or fixed charge, and the layer was put at the interface by hand. The potentials have no explicit long-range electrostatics. PET-MAD's energies favour large dipoles more than r²SCAN's do, so it probably exaggerates differences between layers. The slab's free faces can set its gap. The melt's height is fixed by an assumed volume for each oxide, which the added thickness mostly repeats.", "note": "This is one small glass. Its step scatters from glass to glass by 0.6 to 1.2 V, depending on the layer, so only the mean of many is a prediction. A state's shares are as the DFT code divides it among the atoms, and another division would give other shares.", "zero_of_the_shifts": "The blank only adds HfO₂ to HfO₂, which should shift nothing, yet its vacuum step lies 0.26 ± 0.05 V from that of the stack with no layer, for an unknown cause. So the zero of these shifts is unsure by about that much, and those from the blank were mostly more negative than the measured ones.", "threshold_shift_of_all_cells_V": {"mean": -1.638, "standard_error": 0.102, "cells": 123, "mean_from_the_stack_with_no_layer": -1.373}, "left_out_of_the_mean_because": "the gap was under 0.2 eV", "r2SCAN": {"vacuum_step_hafnia_less_silica_eV": 0.874, "slab_gap_eV": 0.023, "highest_filled_state_shares": {"Si": 0.0, "O": 0.93, "Hf": 0.04, "Rb": 0.03, "Ge": 0.0}, "lowest_empty_state_shares": {"Si": 0.07, "O": 0.48, "Hf": 0.0, "Rb": 0.02, "Ge": 0.44}, "threshold_shift_V": -2.354, "largest_force_left_eV_per_angstrom": 0.779, "dopants": {"Ge": {"effective_coordination_number": 3.47, "oxygen_bond_angstrom": 1.772, "share_of_its_oxygens_on_Si": 0.57, "share_of_its_oxygens_on_Hf": 0.43}, "Rb": {"effective_coordination_number": 5.79, "oxygen_bond_angstrom": 2.964, "share_of_its_oxygens_on_Si": 0.65, "share_of_its_oxygens_on_Hf": 0.42}}, "Si_O_Si_bridges": 43, "oxygens_on_one_Si": 10, "O_O_bonds": 0}, "structure_from_the_learned_potentials": {"cell_angstrom": [10.5, 10.5, 29.0], "elements": "Si O Si O O O O O O Si O O Si O O O Si O O O Si O O O Si O O O O O Si O Si Si Si Si Si Si O O O O O Si Si O O O Si O O Si O Si Si O O Si O Si O O O O Si O O O O O Si O O Hf O O O O O O O O Hf Hf O Hf O O Hf O O O O O O O O O Hf Hf Hf Hf Hf Hf Hf O Hf O O O O O Hf Hf Hf Hf O O O Hf O O O Hf O O O Hf O O O O O Hf Hf O O O O Hf O Hf O O Rb Rb O Rb O O Ge Rb Rb O Rb O O Ge O", "tags": "001010011000010001111111000001010000111000110110110101100110010001101110211221221112112121212112221212111221111211212211222211222212122112121221111111111111111", "positions_angstrom": [[4.132, 8.754, 5.856], [2.688, 8.373, 5.154], [0.378, 7.238, 16.124], [7.721, 10.191, 6.217], [1.528, 8.377, 16.174], [3.812, 10.216, 6.463], [1.936, 1.716, 5.974], [4.372, 3.332, 10.14], [6.066, 8.276, 10.834], [5.612, 3.394, 6.568], [0.353, 2.418, 8.064], [10.269, 0.332, 6.57], [8.254, 7.881, 8.391], [9.184, 2.324, 10.26], [8.756, 3.938, 7.826], [3.432, 5.638, 8.274], [9.342, 2.672, 8.657], [0.129, 9.411, 12.794], [1.15, 4.357, 11.827], [4.593, 0.794, 10.496], [4.768, 7.226, 10.824], [7.182, 4.407, 9.99], [7.986, 10.27, 10.769], [1.416, 6.346, 9.94], [0.407, 1.832, 6.526], [3.043, 1.366, 8.243], [9.001, 9.326, 8.374], [4.945, 4.82, 6.144], [0.233, 7.231, 5.475], [9.942, 7.478, 14.671], [9.237, 6.753, 5.914], [3.577, 7.812, 9.748], [8.638, 3.799, 6.199], [2.546, 6.866, 8.899], [3.883, 5.871, 6.719], [1.753, 7.31, 6.001], [0.482, 5.662, 11.12], [5.421, 1.088, 11.928], [2.207, 1.983, 10.625], [9.83, 2.774, 5.698], [2.514, 5.866, 5.824], [5.71, 3.415, 8.172], [6.782, 1.966, 11.517], [10.331, 0.456, 13.363], [7.04, 8.724, 5.998], [4.492, 1.815, 12.998], [9.863, 0.121, 14.866], [8.46, 1.379, 8.179], [5.608, 4.296, 9.59], [8.228, 8.467, 12.699], [4.424, 7.41, 6.744], [9.792, 7.995, 13.093], [5.634, 8.903, 5.193], [8.075, 5.646, 10.684], [8.26, 1.347, 11.223], [9.16, 6.843, 7.537], [8.917, 5.226, 5.486], [3.603, 1.899, 9.789], [8.077, 7.112, 9.79], [3.354, 1.25, 6.675], [6.888, 8.104, 7.519], [0.064, 6.909, 12.144], [7.098, 3.296, 5.902], [4.581, 2.198, 6.163], [8.854, 0.055, 7.329], [4.228, 7.025, 12.283], [6.066, 10.168, 12.527], [1.863, 7.658, 7.621], [7.705, 5.826, 12.192], [5.203, 5.809, 10.063], [7.106, 9.189, 11.682], [8.114, 7.74, 5.251], [9.126, 1.653, 23.792], [6.847, 1.641, 18.402], [8.095, 5.217, 20.26], [6.317, 1.65, 23.842], [9.127, 5.155, 23.79], [0.848, 5.688, 16.336], [1.387, 3.401, 22.03], [3.882, 8.651, 23.793], [2.717, 5.09, 20.13], [0.028, 5.423, 19.61], [1.435, 8.742, 18.307], [10.421, 10.4, 23.419], [7.893, 3.604, 18.292], [4.186, 3.348, 19.63], [3.877, 1.658, 23.788], [5.176, 5.143, 19.632], [7.754, 1.652, 22.319], [0.93, 1.771, 16.41], [3.918, 6.9, 21.833], [8.351, 1.595, 16.711], [9.133, 8.653, 23.792], [7.965, 8.596, 20.247], [2.735, 3.371, 18.128], [3.874, 5.155, 23.794], [6.316, 5.151, 23.843], [3.912, 3.408, 21.833], [6.511, 5.149, 17.989], [5.171, 6.902, 23.419], [6.535, 8.645, 18.69], [2.506, 5.153, 22.317], [9.296, 3.545, 19.704], [9.213, 6.958, 19.604], [3.987, 6.898, 19.652], [6.637, 3.402, 22.029], [10.424, 6.902, 23.414], [2.598, 10.475, 18.207], [8.002, 1.704, 20.115], [2.763, 1.678, 20.153], [0.187, 3.432, 18.23], [9.163, 3.4, 21.835], [1.493, 5.042, 18.282], [1.4, 1.73, 18.471], [7.754, 5.152, 22.318], [4.09, 10.441, 19.675], [9.166, 10.4, 21.835], [1.068, 5.152, 23.84], [10.176, 7.556, 17.593], [9.337, 10.371, 19.725], [1.067, 1.651, 23.846], [6.323, 8.653, 23.844], [6.64, 10.401, 22.027], [5.167, 3.402, 23.417], [7.72, 6.905, 18.231], [5.443, 10.361, 18.076], [6.642, 6.903, 22.032], [5.174, 10.4, 23.417], [1.39, 10.402, 22.03], [3.917, 10.398, 21.836], [0.012, 8.677, 19.818], [9.167, 6.903, 21.832], [5.314, 1.61, 19.942], [2.51, 8.653, 22.319], [2.503, 1.652, 22.32], [10.489, 10.446, 17.896], [6.435, 5.156, 16.105], [1.393, 6.904, 22.025], [2.72, 8.698, 20.106], [10.417, 3.4, 23.419], [10.496, 1.586, 19.915], [7.759, 8.652, 22.32], [1.074, 8.65, 23.842], [5.215, 8.68, 20.137], [9.087, 4.066, 15.499], [6.898, 7.569, 15.138], [9.627, 5.155, 10.4], [3.836, 2.08, 15.784], [7.877, 10.224, 18.382], [5.226, 7.172, 18.037], [9.911, 0.9, 16.446], [5.499, 4.663, 13.274], [1.074, 9.92, 9.901], [9.102, 1.201, 12.6], [2.949, 8.905, 13.777], [2.415, 6.91, 18.318], [1.151, 1.362, 13.091], [2.102, 2.777, 12.275], [5.446, 3.133, 17.959]]}, "structure_after_r2SCAN": {"cell_angstrom": [10.5, 10.5, 29.0], "elements": "Si O Si O O O O O O Si O O Si O O O Si O O O Si O O O Si O O O O O Si O Si Si Si Si Si Si O O O O O Si Si O O O Si O O Si O Si Si O O Si O Si O O O O Si O O O O O Si O O Hf O O O O O O O O Hf Hf O Hf O O Hf O O O O O O O O O Hf Hf Hf Hf Hf Hf Hf O Hf O O O O O Hf Hf Hf Hf O O O Hf O O O Hf O O O Hf O O O O O Hf Hf O O O O Hf O Hf O O Rb Rb O Rb O O Ge Rb Rb O Rb O O Ge O", "tags": "001010011000010001111111000001010000111000110110110101100110010001101110211221221112112121212112221212111221111211212211222211222212122112121221111111111111111", "positions_angstrom": [[4.132, 8.754, 5.856], [2.688, 8.373, 5.154], [0.16, 7.983, 15.719], [7.721, 10.191, 6.217], [1.14, 9.258, 15.718], [3.812, 10.216, 6.463], [1.936, 1.716, 5.974], [4.298, 3.471, 10.073], [5.964, 8.471, 10.611], [5.612, 3.394, 6.568], [0.353, 2.418, 8.064], [10.269, 0.332, 6.57], [8.254, 7.881, 8.391], [9.062, 2.498, 10.24], [8.756, 3.938, 7.826], [3.432, 5.638, 8.274], [9.342, 2.672, 8.657], [-0.006, 9.706, 12.523], [1.203, 4.516, 11.945], [4.512, 0.914, 10.386], [4.764, 7.318, 10.716], [7.156, 4.462, 10.021], [7.704, 10.574, 10.579], [1.433, 6.324, 9.927], [0.407, 1.832, 6.526], [3.043, 1.366, 8.243], [9.001, 9.326, 8.374], [4.945, 4.82, 6.144], [0.233, 7.231, 5.475], [9.646, 7.957, 14.361], [9.237, 6.753, 5.914], [3.54, 7.872, 9.686], [8.638, 3.799, 6.199], [2.546, 6.866, 8.899], [3.883, 5.871, 6.719], [1.753, 7.31, 6.001], [0.465, 5.766, 11.123], [5.217, 1.267, 11.849], [2.121, 2.157, 10.477], [9.83, 2.774, 5.698], [2.514, 5.866, 5.824], [5.71, 3.415, 8.172], [6.579, 2.188, 11.549], [10.205, 0.697, 13.189], [7.04, 8.724, 5.998], [4.096, 2.01, 12.759], [9.665, 0.475, 14.677], [8.46, 1.379, 8.179], [5.6, 4.38, 9.554], [8.105, 8.697, 12.342], [4.424, 7.41, 6.744], [9.656, 8.287, 12.774], [5.634, 8.903, 5.193], [8.08, 5.686, 10.703], [8.053, 1.576, 11.155], [9.16, 6.843, 7.537], [8.917, 5.226, 5.486], [3.557, 2.035, 9.699], [8.064, 7.121, 9.788], [3.354, 1.25, 6.675], [6.888, 8.104, 7.519], [0.013, 7.125, 11.981], [7.098, 3.296, 5.902], [4.581, 2.198, 6.163], [8.854, 0.055, 7.329], [4.288, 7.085, 12.183], [5.871, 10.341, 12.435], [1.863, 7.658, 7.621], [7.777, 5.897, 12.219], [5.242, 5.926, 9.935], [6.917, 9.437, 11.472], [8.114, 7.74, 5.251], [8.641, 2.684, 23.224], [6.4, 2.664, 17.845], [7.534, 6.23, 19.586], [5.832, 2.681, 23.274], [8.642, 6.186, 23.221], [0.808, 6.512, 15.815], [0.902, 4.433, 21.462], [3.398, 9.682, 23.225], [2.288, 6.088, 19.575], [-0.443, 6.359, 19.198], [1.008, 9.735, 17.822], [9.936, 11.431, 22.85], [7.503, 4.486, 17.714], [3.712, 4.38, 19.077], [3.392, 2.689, 23.22], [4.736, 6.16, 19.112], [7.27, 2.683, 21.751], [0.398, 2.716, 15.813], [3.433, 7.932, 21.265], [7.892, 2.47, 15.919], [8.648, 9.684, 23.224], [7.517, 9.644, 19.674], [2.278, 4.363, 17.585], [3.389, 6.186, 23.225], [5.831, 6.182, 23.275], [3.427, 4.44, 21.265], [6.236, 6.175, 17.702], [4.686, 7.933, 22.85], [6.076, 9.702, 18.159], [2.021, 6.184, 21.749], [8.876, 4.527, 19.162], [8.807, 7.952, 19.099], [3.573, 7.929, 19.124], [6.152, 4.433, 21.461], [9.939, 7.933, 22.846], [2.138, 11.488, 17.617], [7.536, 2.679, 19.55], [2.298, 2.694, 19.567], [-0.257, 4.464, 17.657], [8.678, 4.432, 21.267], [1.063, 6.044, 17.864], [0.916, 2.757, 17.901], [7.269, 6.183, 21.75], [3.604, 11.474, 19.118], [8.681, 11.431, 21.266], [0.583, 6.184, 23.272], [9.898, 8.208, 17.155], [8.852, 11.383, 19.191], [0.582, 2.682, 23.278], [5.838, 9.684, 23.276], [6.156, 11.432, 21.458], [4.682, 4.433, 22.848], [7.335, 7.999, 17.691], [4.95, 11.366, 17.479], [6.157, 7.934, 21.464], [4.689, 11.431, 22.849], [0.906, 11.433, 21.462], [3.432, 11.43, 21.268], [-0.452, 9.668, 19.265], [8.682, 7.934, 21.264], [4.862, 2.651, 19.311], [2.025, 9.684, 21.751], [2.018, 2.684, 21.751], [10.037, 11.405, 17.404], [6.234, 6.209, 15.738], [0.908, 7.935, 21.456], [2.265, 9.751, 19.53], [9.932, 4.432, 22.851], [10.025, 2.618, 19.337], [7.274, 9.683, 21.752], [0.589, 9.682, 23.274], [4.75, 9.732, 19.586], [8.934, 4.963, 14.976], [7.073, 8.657, 15.0], [9.64, 5.172, 10.429], [3.364, 2.457, 15.514], [7.423, 11.27, 17.792], [4.829, 8.192, 17.51], [9.447, 1.735, 15.905], [5.535, 4.943, 13.415], [1.259, 9.854, 9.922], [8.94, 1.414, 12.474], [3.657, 8.484, 14.592], [2.029, 7.921, 17.828], [1.024, 1.648, 12.944], [1.965, 2.861, 12.095], [5.019, 4.174, 17.356]]}, "run_times": ["melt and quench of 2 cells with the learned potential PET-MAD, 64 runs (159 atoms): 2,054 to 6,371 s each on 4 vCPUs (AMD EPYC, Intel Xeon).", "r²SCAN relaxation, 125 runs (159 atoms): 105 to 773 s each on 16 vCPUs (AMD EPYC, Intel Xeon).", "HSE06 single point, 4 runs (159 atoms): 440 to 1,208 s each on 16 vCPUs (AMD EPYC, Intel Xeon)."]}